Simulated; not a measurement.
{"formula": "ZnAl2GeN4", "space_group": "I-42m", "property": "point defect", "of": {"defect": "interstitial H"}, "method": {"name": "HSE06 supercell at one k-point, with the atoms held where r²SCAN left them after a search in PBEsol, and corrected for its size", "program": "VASP 6.6.1, with our DFT code for the band gap and the permittivities, and pydefect 0.10.1 for the correction", "known_error": "Hydrogen's levels were 0.09 eV from measured ones on average in eight semiconductors, though in wide gaps it came out deep where a shallow state is also seen."}, "notes": ["Charges from +1 to −1 were calculated, in a supercell of 80 atoms whose images lie 9.8 Å apart. There, at one mean-value k-point, away from Γ, VASP relaxed ten defect structures with PBEsol, and then, with r²SCAN, the best at each charge that the defect held. A relaxation stops, often at its first step in the second functional, once it is predicted to gain under 4 meV more in the first or 8 meV in the second, and that gain is counted. One that runs out of steps may have up to 50 meV left. The size correction (after Kumagai and Oba) uses a static permittivity of 8.8 to 9.0 by axis.", "Only its likeliest places were calculated, so a lower one may have been missed. Only the nearest neighbours are listed, so longer bonds may be left out.", "The remaining notes are on the crystal's structure and ground state.", "The gap in r²SCAN is typically 20 to 30% too narrow, by our tests."], "caution": "Some of these results are doubtful; see the notes after them.", "structure": {"cell": {"a": 4.462, "c": 8.725}, "sites": [["Zn", "2a", 0, 0, 0], ["Al", "4d", 0, 0.5, 0.25], ["Ge", "2b", 0, 0, 0.5], ["N", "8i", 0.2334, 0.2334, 0.3693]], "relaxed_in": "r²SCAN", "starting_structure": "a calculated one from the Alexandria database"}, "values": {"host_band_gap_eV": 4.23, "stable_charges": [1, -1], "transition_levels": [{"charges": "+1/-1", "above_valence_band_eV": 3.14, "below_conduction_band_eV": 1.09}]}, "ground_state": {"method": "r²SCAN", "program": "our DFT code", "energy_above_hull_meV_per_atom": 9, "magnetic_order": "none"}, "notes_on_the_results": {"notes": ["VASP then ran HSE06 on four of the defect's structures and on the perfect cell, with the atoms held. Those are the states that were stable in r²SCAN or might become so, and the hybrid hasn't tested any other charge. The valence-band top is the perfect cell's highest level, moved by r²SCAN's step from its k-point to the true top, and the gap of 4.2 eV is HSE06's by our DFT code.", "As the Fermi level rises through the gap, the defect's charge goes from +1 to −1. (+1/−1) lies 3.14 eV above the valence-band top and 1.09 eV below the conduction-band bottom. It takes more than one electron at once (negative U), and there the charge 0 lies 1.03 eV higher.", "Counting from the valence-band top, the study from r²SCAN's energies, in the same gap, has (+1/−1) at 3.14 eV.", "At a charge of +1, it has 1 N at 1.03 Å. At a charge of −1, it has 2 Al at 1.80 Å, 1 Ge at 1.85 Å and 1 Zn at 1.87 Å.", "HSE06 often makes so wide a gap too narrow, by a few tenths of an eV or, in the widest, by over 2 eV, so levels may lie further from one edge or both than is given, and one just inside the true gap may be missed."]}, "run_times": {"this_property": ["Our DFT code, r²SCAN single point (8 atoms, 5×5×5 k-mesh): 6 s on 4 vCPUs (Intel Xeon Platinum 8259CL).", "Our DFT code, HSE06 single point (8 atoms, 75 k-points): 10 s on 16 vCPUs (AMD EPYC).", "Our DFT code, r²SCAN single point with band energies (8 atoms, 245 k-points, bands at 4 k-points): 5 s on 4 vCPUs (Intel Xeon 6975P-C).", "Our DFT code, r²SCAN DFPT Γ-point phonons, permittivity and Born charges with their ground state (8 atoms, 5×5×5 k-mesh, further k-points of its own for the field's response): 36 s on 4 vCPUs (Intel Xeon Platinum 8375C).", "pydefect, finite-size charge corrections, 15 runs: 1 to 3 s each on 4 vCPUs, summing to 31 s.", "Its runs, timed or not, include those on the perfect crystal, and the semilocal search for the defect's structures."]}}